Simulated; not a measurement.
{"formula": "TiSnO4", "space_group": "Cm", "property": "point defect", "of": {"defect": "interstitial Ti"}, "method": {"name": "r²SCAN supercell at one k-point, searched from several starting structures in PBEsol, relaxed in VASP, given its energies by single points in our DFT code, corrected for its size, and set against HSE06's band edges", "program": "VASP 6.6.1 for the supercells' structures, with our DFT code for their energies, our DFT code for the band edges and the permittivity, and pydefect 0.10.1 for the correction", "known_error": "This sort of defect wasn't checked systematically, but donors' levels deeper than 0.1 eV were 0.4 eV from measured ones on average, and anion vacancies' 0.6 eV; formation energies were 0.5 eV off for Schottky and Frenkel pairs, nearly all in halides, and a like calculation of neutral oxygen vacancies was 0.8 eV off. All those tests but the oxygen vacancies' had VASP's energies for the supercells, and not our DFT code's. The cells weren't relaxed again in our DFT code, which would usually change the energies only slightly. A capture's relaxation and emission peak are more sensitive to that."}, "notes": ["Charges from +4 to +2 were calculated, in a supercell of 90 atoms whose images lie 9.9 Å apart. There, at one mean-value k-point, away from Γ, VASP relaxed seven defect structures with PBEsol, and then, with r²SCAN, the best at each charge that the defect held. A relaxation stops, often at its first step in the second functional, once it is predicted to gain under 4 meV more in the first or 8 meV in the second, and that gain is counted. One that runs out of steps may have up to 50 meV left. The size correction (after Kumagai and Oba) uses a static permittivity of 19 to 59 by axis.", "Where Ti has a partly filled d or f shell, its levels are less sure, since r²SCAN misplaces such a shell.", "The remaining notes are on the crystal's structure and ground state.", "The gap in r²SCAN is typically 20 to 30% too narrow, by our tests."], "caution": "Some of these results are doubtful; see the notes after them.", "structure": {"cell": {"a": 9.078, "b": 6.603, "c": 7.346, "beta": 112.33}, "sites": [["Ti", "2a", 0, 0, 0], ["Ti", "2a", 0.02, 0, 0.5073], ["Ti", "2a", 0.3414, 0, 0.8175], ["Sn", "2a", 0.343, 0, 0.317], ["Sn", "2a", 0.6761, 0, 0.1499], ["Sn", "2a", 0.6811, 0, 0.6532], ["O", "2a", 0.1153, 0, 0.7772], ["O", "2a", 0.2446, 0, 0.5303], ["O", "2a", 0.4383, 0, 0.1052], ["O", "2a", 0.5667, 0, 0.8463], ["O", "2a", 0.7909, 0, 0.4534], ["O", "2a", 0.9136, 0, 0.1893], ["O", "4b", 0.0144, 0.297, 0.4802], ["O", "4b", 0.1692, 0.1922, 0.1442], ["O", "4b", 0.351, 0.3019, 0.829]], "relaxed_in": "r²SCAN", "starting_structure": "a calculated one from the Materials Project"}, "values": {"host_band_gap_eV": 3.67, "stable_charges": [4, 3, 2, 1], "further_charges_may_be_stable": true, "transition_levels": [{"charges": "+4/+3", "above_valence_band_eV": 2.82, "below_conduction_band_eV": 0.85, "kind": "electron localised at the defect"}, {"charges": "+3/+2", "above_valence_band_eV": null, "below_conduction_band_eV": null}, {"charges": "+2/+1", "above_valence_band_eV": null, "below_conduction_band_eV": null}], "formation_energy_with_fermi_level_at_valence_band_top_eV": {"+4": -8.63, "+3": -5.81, "+2": -2.67, "+1": null}, "formation_energy_with_fermi_level_in_mid_gap_eV": -1.29, "growth_for_these_energies": {"favours_the_defect": "most", "chemical_potentials_from_elements_at_0_K_eV": {"Ti": -4.37}, "in_equilibrium_with": ["the phases into which the crystal would decompose, in its place", "elemental Sn", "solid SnO₂ from the Materials Project", "solid TiO₂ from the Materials Project"]}, "opposite_growth": {"chemical_potentials_from_elements_at_0_K_eV": {"Ti": -7.78}, "in_equilibrium_with": ["the phases into which the crystal would decompose, in its place", "O₂ gas at 1000 K and 1 bar", "solid TiO₂ from the Materials Project"], "adds_to_formation_energy_eV": 3.41}, "unpaired_electrons": {"+4": 0, "+3": 1, "+2": 0}, "capture_of_a_carrier": {"charge_before": 3, "captures": "hole", "zero_phonon_line_eV": 2.82, "relaxation_energy_eV": 0.92, "mean_phonon_energy_meV": 74, "huang_rhys_factor": 12.3, "classical_barrier_to_nonradiative_capture_eV": 0.98, "emission_peak_if_radiative_eV": 1.9, "emission_width_at_300_K_eV": 0.65}}, "ground_state": {"method": "r²SCAN", "program": "our DFT code", "energy_above_hull_meV_per_atom": 34, "magnetic_order": "none"}, "notes_on_the_results": {"notes": ["Aligned by the mean electrostatic potential, HSE06's valence-band top lies 0.76 eV below r²SCAN's, and its conduction-band bottom 0.50 eV above r²SCAN's, whose gap is 2.41 eV with the supercell's settings. These values leave out spin–orbit coupling, which hardly changes the ground state's gap. Unless it is said below, a deep level stays put while those edges move, so its depth changes by that edge's shift.", "The formation energies and levels are from single points in our DFT code with r²SCAN, at the same k-point, on the structures that VASP relaxed: the perfect cell's and the defect's at charges of +4 and +2, and also as the trapped electron distorts it. The elements' energies are our DFT code's too, as the chemical potentials are. The structures, the spins, the orbitals that decide which states count, the band masses and the relaxation that follows a capture are VASP's. So are r²SCAN's own gap and band edges above, and the energy by which the perfect crystal traps a carrier, which therefore compares only roughly with the energies here.", "At the level (+4/+3) the electron is localised on a pair of Ti that were 2.73 Å apart. Its energy is taken from the orbital that it fills, in the distorted cell with that orbital empty, since r²SCAN would spread it out, and moves with the conduction-band bottom from r²SCAN to HSE06. The level (+3/+2) isn't settled, since if the localised electron comes out too deep, it comes out too near the conduction band. The crossing (+4/+2) doesn't depend on that, and lies 2.98 eV above the valence-band top. The level (+2/+1) isn't settled: at a charge of +1, its electron might trap itself in so polar a crystal, and no distortion that would trap it was calculated. It isn't known whether the defect can turn negative.", "At a charge of +4, it has 5 O at 1.83 to 2.08 Å. At a charge of +2, it has 6 O at 1.91 to 2.14 Å. At a charge of +3 the defect has the localised electron. It is shared by two Ti, which close from 2.73 to 2.59 Å and hold 49% and 21% of its orbital.", "These energies put the crystal 34 meV per atom above its competing phases of other formulas, so it is taken as level with them, which narrows the chemical potentials' range or fixes them. From its element at 0 K, whatever else that would form, it costs 4.37 eV less.", "At a charge of +3 the defect can capture a hole from the valence-band top, which frees 2.82 eV. The atoms then move, by 1.8 amu^½ Å in mass-weighted distance, and give 0.92 eV to phonons, so the emission peaks at 1.90 eV. Of that relaxation, 0.38 eV is the correction for the cell's size, mostly for the ions' polarisation beyond it. The motion and its forces are only those within the cell. By the forces that set off that motion, the phonons' mean energy is 74 meV, and so the Huang–Rhys factor is 12. That makes the band 0.62 eV wide at half its height in the cold, and 0.65 eV at 300 K. The two states' parabolas cross 0.98 eV up, which is the classical barrier to capture without light. Any error in HSE06's gap passes into these energies. Stiff modes rule the phonons' mean energy, so the Huang–Rhys factor is a lower bound. This isn't the light of a transition within Ti's own d or f shells, which wasn't calculated. The hole is taken from its band's edge, though by this method it first traps itself in this crystal, by 0.37 eV, which would lower the zero-phonon line by as much. In our tests in GaN, this method's emission peaks were 0.15 to 0.9 eV too low.", "These further numbers aren't settled. With a calculated band mass of 1.3 free-electron masses, a hydrogen-like model would bind the electron at a charge of +1 by roughly 0.072 eV.", "By this method an electron also traps itself in the perfect crystal, by 0.29 eV, so no more than the rest of its depth binds it to the defect. Whether a charge more negative than +1 is stable isn't known, since that turns on an energy that this method can't give.", "These numbers aren't settled, and are only for information. With the Fermi level at the valence-band top, the formation energy came out at 0.93 eV or less at a charge of +1 and 4.58 eV or less at 0. A bound isn't a run's energy, but that of the next charge with a weakly bound carrier added. Counted from the valence-band top, the runs put the level (+3/+2) at 3.14 eV.", "O₂ is taken as no richer than at 1000 K and 1 bar, and all else is at 0 K. With the Fermi level less than 2.16 eV above the valence-band top its energy is below zero, so it would form until it had pushed the Fermi level back.", "The charge +3 is stable by only 0.16 eV, which is within this method's error, so it may not be stable at all. Each charge's spin was chosen at a k-point that splits degenerate levels, and in PBEsol unless another came close there, so a higher one may be the true one. Only its likeliest places were calculated, so a lower one may have been missed. Only the nearest neighbours are listed, so longer bonds may be left out. In such a compound of Ti, HSE06's gap may be too wide as well as too narrow, and the levels' depths err with it. The edges' error also passes into the formation energies of charged states, and of those with a shallow or localised carrier.", "The remaining notes are on the crystal's structure and ground state.", "Another structure of this formula, one from the Materials Project in space group Cmmm, lies 9 meV per atom below the crystal."]}, "run_times": {"this_property": ["Our DFT code, r²SCAN single point (18 atoms, 48 k-points): 13 s on 4 vCPUs (AMD EPYC).", "Our DFT code, HSE06 single point (18 atoms, 48 k-points): 56 s on 16 vCPUs (AMD EPYC).", "Our DFT code, r²SCAN single point with band energies (18 atoms, 100 k-points, bands at 4 k-points): 22 s on 4 vCPUs (AMD EPYC).", "Our DFT code, r²SCAN DFPT Γ-point phonons, permittivity and Born charges with their ground state (18 atoms, 75 k-points, further k-points of its own for the field's response): 65 s on 16 vCPUs (AMD EPYC).", "pydefect, finite-size charge corrections, 16 runs: 2 to 8 s each on 4 vCPUs, summing to 55 s.", "Our DFT code, r²SCAN single point, 4 runs (1 k-point): from 22 s (90 atoms) to 82 s (91 atoms, charged cell) on 4 vCPUs (Intel Xeon), summing to 4.2 min.", "Our DFT code, r²SCAN single point with band energies (18 atoms, 100 k-points, bands at 15 k-points): 51 s on 4 vCPUs (Intel Xeon).", "Its runs, timed or not, include those on the perfect crystal, and any on an element, but not those behind its hull of competing phases."]}}